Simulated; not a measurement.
{"formula": "Cu4HfS4", "space_group": "I-42m", "property": "infrared spectrum", "method": {"name": "r²SCAN, from the harmonic vibrations at Γ and the Born charges", "program": "dft", "known_error": "In our tests of r²SCAN on 200 measured infrared and Raman lines of 41 crystals, half of the frequencies were within 1.6% and nine in ten within 7%, soft ones worst, but no intensity was compared with a measurement."}, "notes": ["By symmetry, the optical modes are 3A1 + B1, seen in Raman spectra alone; 4B2 + 7E, seen in both Raman and infrared spectra; and 2A2, seen in neither.", "Only a few kinds of bond are examined in naming a mode's motion, so it may also stretch others.", "The lines are at their harmonic, transverse frequencies. Stability away from Γ wasn't calculated. Intensities are areas, averaged over directions and for a mole of the formula as it's written. A relative one has the largest as 100, and is null where symmetry forbids the line. Brackets give the direction of the field that is absorbed. Only the main shares of the kinetic energy are given.", "The values leave out spin–orbit coupling.", "The remaining notes are on the crystal's structure and ground state.", "r²SCAN puts Cu's and Ag's filled d levels too high, so such a compound's gap is typically 0.6 to 1.1 eV too narrow, and can close."], "structure": {"cell": {"a": 5.525, "c": 10.73}, "sites": [["Cu", "4c", 0, 0.5, 0], ["Cu", "4e", 0, 0, 0.2596], ["Hf", "2a", 0, 0, 0], ["S", "8i", 0.2501, 0.2501, 0.3724]], "relaxed_in": "r²SCAN", "starting_structure": "a calculated one from the Alexandria database"}, "values": {"infrared_active_lines": 11, "strongest_line_cm-1": 405, "its_intensity_km_per_mol": 472, "total_intensity_km_per_mol": 945, "highest_polar_longitudinal_frequency_cm-1": 418, "lines": [{"frequency_cm-1": 64, "symmetry": "E (⊥ c)", "relative_intensity": 2, "raman_active": true, "kinetic_energy": "Cu 92%"}, {"frequency_cm-1": 78, "symmetry": "A2", "relative_intensity": null, "raman_active": false, "kinetic_energy": "Cu 95%"}, {"frequency_cm-1": 89, "symmetry": "B2 (∥ c)", "relative_intensity": 0, "raman_active": true, "kinetic_energy": "Cu 70%, Hf 25%"}, {"frequency_cm-1": 92, "symmetry": "E (⊥ c)", "relative_intensity": 0, "raman_active": true, "kinetic_energy": "Cu 73%, Hf 26%"}, {"frequency_cm-1": 122, "symmetry": "E (⊥ c)", "relative_intensity": 0, "raman_active": true, "kinetic_energy": "Cu 96%"}, {"frequency_cm-1": 123, "symmetry": "A1", "relative_intensity": null, "raman_active": true, "kinetic_energy": "Cu 96%"}, {"frequency_cm-1": 157, "symmetry": "B2 (∥ c)", "relative_intensity": 3, "raman_active": true, "kinetic_energy": "Cu 68%, Hf 24%"}, {"frequency_cm-1": 178, "symmetry": "E (⊥ c)", "relative_intensity": 2, "raman_active": true, "kinetic_energy": "Cu 59%, Hf 27%"}, {"frequency_cm-1": 198, "symmetry": "B2 (∥ c)", "relative_intensity": 18, "raman_active": true, "kinetic_energy": "S 76%, Cu 16%", "motion": "stretches Cu–S"}, {"frequency_cm-1": 199, "symmetry": "E (⊥ c)", "relative_intensity": 22, "raman_active": true, "kinetic_energy": "S 81%, Cu 19%", "motion": "stretches Cu–S"}, {"frequency_cm-1": 206, "symmetry": "E (⊥ c)", "relative_intensity": 12, "raman_active": true, "kinetic_energy": "S 86%", "motion": "stretches Cu–S"}, {"frequency_cm-1": 226, "symmetry": "A2", "relative_intensity": null, "raman_active": false, "kinetic_energy": "S 95%", "motion": "stretches Cu–S"}, {"frequency_cm-1": 231, "symmetry": "B1", "relative_intensity": null, "raman_active": true, "kinetic_energy": "S 100%", "motion": "stretches Cu–S"}, {"frequency_cm-1": 234, "symmetry": "A1", "relative_intensity": null, "raman_active": true, "kinetic_energy": "S 97%", "motion": "stretches Cu–S"}, {"frequency_cm-1": 405, "symmetry": "E (⊥ c)", "relative_intensity": 100, "raman_active": true, "kinetic_energy": "S 86%", "motion": "stretches Hf–S and Cu–S"}, {"frequency_cm-1": 408, "symmetry": "B2 (∥ c)", "relative_intensity": 40, "raman_active": true, "kinetic_energy": "S 88%", "motion": "stretches Hf–S and Cu–S"}, {"frequency_cm-1": 419, "symmetry": "A1", "relative_intensity": null, "raman_active": true, "kinetic_energy": "S 99%", "motion": "stretches Cu–S and Hf–S"}]}, "ground_state": {"method": "r²SCAN", "program": "dft", "energy_above_hull_meV_per_atom": 57, "magnetic_order": "none"}, "notes_on_the_results": {"notes": ["The Born charges, as means over directions and each element's atoms, are 0.60 for Cu, 2.78 for Hf and −1.30 for S. A line's dipole needn't follow from the mean Born charges, since their principal values run from 0.14 to 0.88 for Cu and from −2.14 to −0.87 for S."]}, "run_times": {"this_property": ["r²SCAN DFPT Γ-point phonons, permittivity and Born charges with their ground state (9 atoms, 5×5×5 k-mesh, further k-points of its own for the field's response): 30 s on 16 vCPUs (AMD EPYC)."]}}